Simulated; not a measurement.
{"material": "amorphous B₄₆Si₂₆P₁₈Al₁₀ oxide", "family": "silicate glasses and oxynitrides", "design": {"base": "B", "second": "P", "second_percent": 18, "third": "Al", "third_percent": 10, "fourth": "Si", "fourth_percent": 26, "nitrogen": 0}, "nominal_atomic_percent": {"Al": 3.56, "B": 16.37, "O": 64.41, "P": 6.41, "Si": 9.25}, "method": "One cell of this glass, which learned potentials quenched from the melt and DFT then relaxed. One cell's values scatter about the glass's. Springs kept the hot anions from pairing. So fast a quench leaves more disorder than a real glass has, and the composition may really crystallise or unmix. VASP then calculated the cells in r²SCAN+rVV10 at one k-point, without spin. A cell counts as relaxed if no force is over 0.15 eV/Å. A learned potential proposes how the ions follow a strain or a field, and directions in which it slides are pinned. That can leave one cell's modulus a fifth too high. The moduli are Voigt's averages, an upper bound. Neighbours are counted within 1.32 times the cation's usual distance to its three nearest anions, and their means are over the cations. The mean bond length averages each kind of bond's median. The formation energy is from the elements' crystals and molecules, whose runs had their own cutoff and k-meshes, with no correction. The electrons' responses are plain r²SCAN's. The spectrum is of independent electrons on a finer mesh, with the empty bands raised by HSE06's shift. Tauc's line is fitted where α is 30,000 to 200,000 per cm, and no gap is given where it ends well below the cells' lowest transitions. The index is at 633 nm, from ε∞ in a finite field, with that spectrum's dispersion.", "check_against_measurements": {"summary": "Against measurements on dense films and bulk glasses of oxides and oxynitrides, this method's mean error, and its root-mean-square error in a change, were: density 1% low and 5% (45 cases); Young's modulus 18% low and 21% (29 cases); index 1% high and 3% (34 cases); dielectric constant κ 3% low and 37% (76 cases); Tauc gap 13% low and 23% (31 cases, and 1 with no value). Over amorphous materials of all sorts, they were 1% high and 2% for 50 bond lengths, and 1% high and 13% for 53 coordination numbers. No formation energy or thermal conductivity was compared.", "properties": {"density": {"bar": "met", "least_change_taken_as_resolved": "12%"}, "Young's modulus": {"bar": "missed, with an error in a change of 21% (23% among films), against a bar of 11% and 64% for predicting no change", "least_change_taken_as_resolved": "26%"}, "refractive index": {"bar": "missed, with an error in a change of 4.1% among films, against a bar of 3.5% and 19% for predicting no change", "least_change_taken_as_resolved": "7%"}, "dielectric constant κ": {"bar": "missed, with an error in a change of 37% (45% among films), against a bar of 15% and 90% for predicting no change", "least_change_taken_as_resolved": "57%"}, "Tauc gap": {"bar": "missed, with an error in a change of 23%, against a bar of 9% and 39% for predicting no change", "least_change_taken_as_resolved": "26%"}, "mean bond length": {"bar": "missed, with an error in a change of 2.7% among films, against a bar of 2% and 22% for predicting no change", "least_change_taken_as_resolved": "4%"}, "mean coordination number": {"bar": "missed, with an error in a change of 13% (15% among films), against a bar of 10% and 69% for predicting no change", "least_change_taken_as_resolved": "17%"}}}, "atoms_in_the_cell": {"Al": 3, "B": 16, "O": 64, "P": 7, "Si": 9}, "density_g_per_cm3": 2.28, "youngs_modulus_gpa": 53.791, "mean_coordination": 3.6, "mean_bond_length_angstrom": 1.515, "formation_energy_ev_per_atom": -2.654, "bulk_modulus_gpa": 32.75, "shear_modulus_gpa": 21.933, "failures": [], "structure_from_the_learned_potential": {"cubic_cell_side_angstrom": 10.885, "positions_angstrom": {"Al": [[10.185, 6.2, 3.432], [0.297, 0.434, 2.861], [6.484, 0.2, 5.952]], "B": [[0.309, 10.878, 9.429], [7.701, 7.018, 5.796], [6.287, 8.065, 3.997], [2.818, 0.277, 4.515], [3.523, 2.583, 5.265], [9.865, 2.049, 8.503], [0.76, 2.476, 1.151], [9.81, 8.122, 5.469], [2.765, 2.249, 10.641], [2.509, 4.714, 5.744], [5.9, 9.485, 2.029], [3.056, 6.749, 0.721], [7.485, 3.172, 1.989], [7.795, 10.605, 0.923], [3.722, 9.074, 0.825], [9.944, 6.716, 0.693]], "O": [[3.01, 6.271, 8.494], [8.703, 9.563, 1.118], [9.138, 5.098, 4.449], [5.02, 7.764, 4.362], [8.892, 7.487, 6.271], [9.512, 6.26, 1.853], [9.762, 0.008, 3.865], [8.198, 10.709, 5.806], [0.269, 10.038, 1.663], [6.626, 9.036, 3.096], [6.865, 2.226, 9.518], [2.432, 7.661, 4.078], [10.229, 10.235, 10.218], [1.908, 6.027, 0.265], [10.526, 7.986, 0.537], [3.813, 10.093, 10.82], [0.986, 5.814, 3.184], [2.754, 8.142, 0.781], [10.278, 9.401, 5.889], [9.052, 8.004, 9.052], [5.766, 9.64, 6.547], [8.998, 2.748, 5.354], [7.107, 3.734, 7.547], [4.665, 9.001, 1.829], [10.822, 1.02, 8.665], [3.835, 10.341, 8.165], [4.263, 6.507, 10.808], [3.062, 3.575, 10.76], [7.348, 7.411, 4.54], [4.392, 3.008, 4.275], [1.635, 5.389, 6.536], [9.484, 2.695, 9.722], [6.901, 6.188, 6.526], [1.702, 0.374, 3.809], [1.558, 10.369, 9.451], [8.586, 5.579, 8.432], [3.494, 8.358, 6.407], [3.377, 1.482, 9.711], [6.228, 1.108, 4.488], [3.627, 10.051, 4.423], [8.554, 1.594, 7.843], [5.739, 5.595, 8.806], [6.913, 3.759, 4.672], [2.964, 5.262, 4.538], [3.214, 1.277, 5.391], [0.626, 3.79, 0.798], [3.319, 6.173, 2.224], [1.25, 4.454, 9.15], [9.846, 5.983, 10.418], [10.851, 1.912, 2.059], [3.037, 3.522, 6.134], [0.107, 6.55, 8.237], [8.261, 0.908, 0.457], [10.274, 7.656, 4.332], [6.189, 1.457, 7.195], [0.581, 3.122, 5.061], [6.494, 10.412, 1.195], [4.936, 8.019, 8.601], [10.502, 0.937, 6.035], [7.791, 3.459, 0.716], [6.257, 2.795, 2.4], [10.424, 2.98, 7.43], [1.756, 1.7, 0.532], [8.553, 3.266, 2.9]], "P": [[10.502, 2.53, 5.975], [9.626, 10.692, 5.357], [10.196, 9.466, 0.662], [9.605, 6.656, 8.999], [8.42, 3.784, 4.348], [7.175, 2.253, 7.999], [2.421, 6.229, 3.437]], "Si": [[4.457, 6.584, 9.217], [7.05, 5.359, 7.903], [8.173, 2.308, 10.552], [1.536, 5.671, 8.135], [3.124, 10.772, 9.535], [5.889, 2.563, 3.979], [1.718, 4.509, 10.719], [3.651, 8.493, 4.802], [4.543, 9.084, 7.441]]}}, "structure_relaxed_by_dft": {"cubic_cell_side_angstrom": 10.838, "positions_angstrom": {"Al": [[10.108, 6.189, 3.443], [0.334, 0.406, 2.836], [6.469, 0.161, 5.886]], "B": [[0.332, 10.834, 9.361], [7.662, 6.972, 5.78], [6.267, 8.031, 3.993], [2.83, 0.274, 4.512], [3.508, 2.569, 5.286], [9.838, 2.067, 8.445], [0.728, 2.466, 1.155], [9.777, 8.085, 5.502], [2.736, 2.256, 10.578], [2.468, 4.683, 5.725], [5.89, 9.49, 2.055], [3.022, 6.72, 0.73], [7.424, 3.22, 1.95], [7.783, 10.618, 0.948], [3.718, 9.048, 0.827], [9.855, 6.682, 0.707]], "O": [[2.98, 6.224, 8.454], [8.681, 9.558, 1.115], [9.083, 5.086, 4.472], [4.997, 7.694, 4.323], [8.837, 7.458, 6.285], [9.409, 6.265, 1.877], [9.782, 10.784, 3.849], [8.19, 10.687, 5.749], [0.303, 9.989, 1.621], [6.599, 9.054, 3.141], [6.847, 2.185, 9.454], [2.409, 7.609, 4.062], [10.203, 10.173, 10.145], [1.86, 6.023, 0.258], [10.453, 7.946, 0.524], [3.811, 10.073, 10.778], [0.944, 5.785, 3.162], [2.741, 8.122, 0.787], [10.251, 9.368, 5.93], [8.949, 7.944, 9.048], [5.781, 9.538, 6.488], [9.005, 2.711, 5.268], [7.079, 3.684, 7.487], [4.673, 8.964, 1.823], [10.796, 1.044, 8.626], [3.876, 10.286, 8.123], [4.227, 6.463, 10.771], [3.025, 3.586, 10.711], [7.332, 7.363, 4.515], [4.362, 2.99, 4.28], [1.584, 5.374, 6.496], [9.441, 2.731, 9.649], [6.853, 6.131, 6.491], [1.742, 0.393, 3.767], [1.578, 10.315, 9.364], [8.54, 5.527, 8.39], [3.484, 8.289, 6.389], [3.363, 1.495, 9.648], [6.185, 1.076, 4.431], [3.631, 9.991, 4.426], [8.544, 1.586, 7.775], [5.7, 5.516, 8.781], [6.887, 3.714, 4.67], [2.919, 5.207, 4.504], [3.206, 1.259, 5.415], [0.585, 3.782, 0.807], [3.271, 6.131, 2.209], [1.199, 4.427, 9.105], [9.772, 5.935, 10.389], [10.784, 1.89, 2.069], [3.029, 3.517, 6.157], [0.076, 6.54, 8.22], [8.258, 0.963, 0.486], [10.248, 7.625, 4.365], [6.179, 1.408, 7.136], [0.63, 3.121, 5.015], [6.483, 10.434, 1.242], [4.934, 7.946, 8.566], [10.502, 0.939, 5.989], [7.723, 3.51, 0.674], [6.21, 2.813, 2.378], [10.395, 2.995, 7.361], [1.721, 1.697, 0.51], [8.5, 3.319, 2.858]], "P": [[10.496, 2.528, 5.917], [9.622, 10.639, 5.34], [10.161, 9.427, 0.642], [9.53, 6.611, 8.978], [8.384, 3.77, 4.321], [7.156, 2.208, 7.938], [2.376, 6.183, 3.422]], "Si": [[4.429, 6.52, 9.179], [7.004, 5.297, 7.863], [8.143, 2.341, 10.498], [1.494, 5.648, 8.095], [3.139, 10.734, 9.474], [5.851, 2.544, 3.951], [1.667, 4.504, 10.672], [3.639, 8.429, 4.784], [4.556, 9.013, 7.403]]}}, "run_times": ["melt and quench on the learned potential PET-MAD-S 1.6 (with VASP's single points, to correct its pressure), 6 runs (98 to 101 atoms): 5,558 to 10,065 s each on 4 vCPUs (AMD EPYC).", "r²SCAN+rVV10 relaxation in VASP, 6 runs (98 to 101 atoms): 299 to 1,452 s each on 16 vCPUs (AMD EPYC, Intel Xeon).", "r²SCAN response to a field in VASP, 4 runs (98 to 101 atoms): 1,039 to 1,450 s each on 16 vCPUs (AMD EPYC, Intel Xeon).", "r²SCAN response to a field in VASP (again, by damped steps, as the Born charges had missed their sum rule), 2 runs (98 to 99 atoms): 1,577 to 1,958 s each on 16 vCPUs (AMD EPYC).", "r²SCAN+rVV10 force constants in VASP, 4 runs (98 to 101 atoms): 504 to 958 s each on 16 vCPUs (AMD EPYC, Intel Xeon).", "r²SCAN+rVV10 elastic constants in VASP, 6 runs (98 to 101 atoms): 701 to 1,150 s each on 16 vCPUs (AMD EPYC, Intel Xeon).", "HSE06 levels in VASP, 4 runs (98 to 101 atoms): 95 to 309 s each on 16 vCPUs (AMD EPYC, Intel Xeon).", "r²SCAN optical spectrum in VASP, 4 runs (98 to 101 atoms): 323 to 621 s each on 16 vCPUs (AMD EPYC, Intel Xeon)."]}